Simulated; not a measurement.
{"formula": "Sr2Mg2Pt", "space_group": "C2/c", "property": "orbital make-up of the electronic states", "method": {"name": "r²SCAN, with Löwdin's projections of the states", "program": "our DFT code", "known_error": "In our tests on 61 crystals, our DFT code and VASP agreed within 0.05 eV on a centre and 1 point on a share nine times in ten, but another choice of orbitals often changes a share by 10 to 60% of itself, and typically moves a centre by 0.1 eV, or by 0.3 for an early metal's d and 0.7 for a metal's p."}, "notes": ["Our DFT code projects the states on free atoms' orbitals, made orthogonal by Löwdin's method, and our own script averages over energy, so counts and shares are approximate.", "A shell's centre is the mean energy of the middle 80% of its filled states, over all its element's atoms, and its marks are the means around their 10% and 90% points. Its count includes its share of the bonds, so a formally empty shell has one too.", "Energies are from the Fermi level, and states are counted down to −12 eV. A shell may have gaps between its marks, so its centre is a mean and needn't be a level. Weight in a distant band can pull a mark far out, and the centre too.", "Densities of states are of both spins, and are converged to about 5%, except beside narrow peaks and in dips. Those at the Fermi level are averaged over about 0.1 eV, so beside a steep edge they take in its tail.", "The empty d shell of Sr is projected on for the shares, and not for the counts.", "The d shell of Sr is wide enough to take in part of the neighbours' states, so its weight at the Fermi level can be too high.", "These states are calculated without spin–orbit coupling, which would split Pt 5d."], "caution": "Some of these results are doubtful; see the notes after them.", "structure": {"cell": {"a": 12.556, "b": 6.756, "c": 7.265, "beta": 106.66}, "sites": [["Sr", "8f", 0.1468, 0.0779, 0.1318], ["Mg", "8f", 0.098, 0.4136, 0.4742], ["Pt", "4e", 0, 0.7169, 0.25]], "relaxed_in": "r²SCAN", "starting_structure": "a calculated one from the Alexandria database"}, "values": {"filled_shells": {"Pt 5d": {"electrons_per_atom": 9.5, "centre_eV": -3.07, "lower_mark_eV": -3.6, "upper_mark_eV": -2.5}}, "states_at_the_fermi_level_per_eV_per_atom": 0.62, "mean_states_per_eV_per_atom_in_ranges_from_the_fermi_level": {"−1.5 to 0 eV": 0.45, "−0.3 to 0 eV": 0.51, "0 to 0.3 eV": 0.67, "0 to 1.5 eV": 0.72}, "shares_at_the_fermi_level_percent": {"Sr 4d": 52, "Pt 5d": 5, "the rest": 43}, "states_at_the_fermi_level_per_eV_per_atom_of_its_element": {"Sr 4d": 0.8, "Pt 5d": 0.16}}, "ground_state": {"method": "r²SCAN", "program": "our DFT code", "energy_above_hull_meV_per_atom": 91, "magnetic_order": "none"}, "notes_on_the_results": {"notes": ["Within 1.5 eV of the Fermi level the density of states, per eV and atom and averaged over about 0.1 eV, is highest (0.93) at +1.05 eV. Within 1.5 eV of the Fermi level it is lowest (0.36) at −0.90 eV.", "The rest of the states lies in shells that aren't named, such as most elements' outer s, or in no orbital, as between the atoms. At the Fermi level it is so large that the named shells are a poor description. Most metals' empty p shells aren't projected on, so their neighbours' counts and shares take in part of that weight."]}, "run_times": {"this_property": ["Our DFT code, r²SCAN single point with density of states, 2 runs (10 atoms, 180 k-points, 1,210-point k-mesh for the density of states): 35 to 53 s each on 16 vCPUs (AMD EPYC).", "Of these, the runs added for the analysis of the shells (methods run: r²SCAN) used 14 vCPU-minutes.", "Of these, the runs added for the analysis of the Fermi level (methods run: r²SCAN) used 9.3 vCPU-minutes.", "A calculation may also rest on runs that weren't added for it."]}}